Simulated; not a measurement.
{"material": "amorphous Ga₀.₇Ti₀.₃O₁N₀.₄₃ on monolayer MoS₂", "family": "amorphous insulators on monolayer channels", "design": {"channel": "MoS2", "host": "Ga", "guest": "Ti", "share": 0.3, "nitrogen": 0.3}, "what": "one cell of amorphous Ga₀.₇Ti₀.₃O₁N₀.₄₃", "formula": "Ga35Ti15N21O51", "method": "Quenched from the melt with the learned potential PET-MAD, which also gave the vibrations, and relaxed with its cell in r²SCAN (our DFT code). The gap with vibrations is from one snapshot, so its difference from the gap at rest is noisy. A gap is at Γ. It passes over one filled level for every 20 anions, and up to as many empty ones that are spread over fewer than ten atoms. The optical permittivity is from r²SCAN in VASP.", "check_against_measurements": {"summary": "This method failed its check, against 20 barriers for holes by photoemission on MoS₂ and WS₂ of one or more layers. A change of insulator was 1.31 eV off (root mean square), where 0.5 was allowed and predicting no change gives 1.28. The values were 1.0 eV off, and the worst, one each of TiO₂ and ZnO, 2.5 eV. Three changes of channel on silica were 0.95 eV off, against 0.57. Six conduction edges by internal photoemission were from 0.4 eV too low to 1.4 eV too high. These figures are from before hydrogen was tethered to the anions in the melt. The channel's gap, which the barrier for electrons subtracts, is unchecked, as are the density, the permittivity and the bonds.", "properties": {}}, "caveats": ["By our own rule, a cell is partly crystallised if its cations' strongest Bragg peak is over half a perfect crystal's. Glassy ones have 0.15 to 0.4 of it, and some lie between.", "The hybrid's gaps of these glasses can miss those of real films by about 2 eV either way. Silica's is 9.9 eV against a measured 8.9 (Afanas'ev and Stesmans, 2000)."], "quench_ps": 13.8, "partly_crystallised": false, "density_g_cm3": 4.332, "optical_permittivity_zz": 4.369, "gap_ev": {"r2scan": 2.776, "hse06": 3.788, "dielectric_dependent_pbe0": 4.341, "dielectric_dependent_pbe0_with_vibrations": 4.049}, "cations": {"Ga": {"anions_around": 4.0, "median_bond_angstrom": 1.903}, "Ti": {"anions_around": 4.8, "median_bond_angstrom": 1.892}}, "largest_force_left_ev_angstrom": 0.04, "structure_from_learned_potential": {"lattice_angstrom": [[11.839, 0.0, 0.0], [0.0, 11.839, 0.0], [0.0, 0.0, 11.839]], "sites_fractional": [["O", 0.641, 0.6226, 0.437], ["Ti", 0.8794, 0.4826, 0.6614], ["O", 0.4979, 0.1734, 0.0462], ["Ti", 0.2371, 0.0651, 0.554], ["Ti", 0.1665, 0.3448, 0.009], ["Ga", 0.6695, 0.5895, 0.5865], ["Ga", 0.008, 0.1695, 0.8707], ["O", 0.4573, 0.0681, 0.2579], ["N", 0.6245, 0.7399, 0.6255], ["O", 0.6954, 0.4517, 0.6477], ["Ga", 0.3967, 0.9743, 0.7458], ["Ga", 0.6925, 0.2201, 0.4702], ["Ti", 0.9149, 0.2239, 0.1138], ["Ga", 0.116, 0.6121, 0.5701], ["O", 0.9904, 0.1295, 0.7217], ["O", 0.4104, 0.4338, 0.4533], ["Ga", 0.4782, 0.468, 0.1812], ["O", 0.3585, 0.5622, 0.2407], ["Ga", 0.5413, 0.7612, 0.7545], ["O", 0.9455, 0.2672, 0.2921], ["O", 0.4431, 0.4197, 0.8428], ["Ga", 0.0702, 0.6081, 0.3593], ["Ga", 0.5029, 0.0442, 0.5142], ["Ti", 0.4228, 0.1956, 0.1853], ["Ga", 0.7823, 0.7913, 0.6444], ["Ga", 0.9263, 0.4981, 0.9218], ["Ga", 0.0684, 0.3686, 0.275], ["Ti", 0.2411, 0.6954, 0.2193], ["O", 0.196, 0.9846, 0.0623], ["O", 0.9057, 0.3871, 0.5416], ["O", 0.0434, 0.5186, 0.6691], ["O", 0.5174, 0.4238, 0.0339], ["Ga", 0.6842, 0.039, 0.6526], ["O", 0.871, 0.4255, 0.7969], ["O", 0.0729, 0.8216, 0.9405], ["N", 0.1557, 0.1988, 0.9345], ["O", 0.4823, 0.3133, 0.641], ["Ga", 0.2964, 0.4716, 0.3603], ["O", 0.2791, 0.2126, 0.1263], ["N", 0.1232, 0.9697, 0.4914], ["N", 0.8314, 0.8929, 0.0356], ["O", 0.7811, 0.8163, 0.4837], ["Ga", 0.5325, 0.9253, 0.2449], ["Ga", 0.7115, 0.5599, 0.0593], ["Ga", 0.3644, 0.3345, 0.74], ["Ga", 0.2828, 0.6076, 0.9884], ["N", 0.498, 0.8174, 0.3581], ["Ti", 0.0692, 0.7361, 0.8166], ["O", 0.2344, 0.3957, 0.7052], ["O", 0.6612, 0.0307, 0.9669], ["N", 0.7126, 0.1921, 0.6238], ["O", 0.0747, 0.4326, 0.9131], ["O", 0.2681, 0.7461, 0.0706], ["O", 0.4558, 0.6242, 0.7682], ["Ga", 0.7459, 0.0272, 0.1027], ["O", 0.2709, 0.4577, 0.0295], ["Ga", 0.9381, 0.9884, 0.7505], ["Ga", 0.5417, 0.7692, 0.0229], ["Ti", 0.8751, 0.367, 0.3934], ["O", 0.9237, 0.922, 0.3623], ["N", 0.1805, 0.7288, 0.6534], ["O", 0.7769, 0.1709, 0.1385], ["N", 0.4716, 0.8954, 0.0956], ["O", 0.6606, 0.5559, 0.9122], ["O", 0.6249, 0.2877, 0.8508], ["Ga", 0.508, 0.0197, 0.9886], ["O", 0.3991, 0.8234, 0.719], ["O", 0.0323, 0.8805, 0.1814], ["N", 0.1007, 0.633, 0.2032], ["N", 0.698, 0.9384, 0.2344], ["O", 0.632, 0.5152, 0.1977], ["O", 0.97, 0.0157, 0.9051], ["Ga", 0.6036, 0.8092, 0.4787], ["O", 0.6616, 0.7093, 0.1054], ["N", 0.8332, 0.6914, 0.2619], ["N", 0.0229, 0.7137, 0.4726], ["Ga", 0.3534, 0.8654, 0.3978], ["Ga", 0.1489, 0.4908, 0.7866], ["O", 0.1967, 0.5628, 0.4431], ["O", 0.2933, 0.2113, 0.5175], ["Ga", 0.6998, 0.6054, 0.3019], ["O", 0.9988, 0.0927, 0.1068], ["O", 0.5215, 0.0391, 0.6814], ["N", 0.8633, 0.5206, 0.063], ["O", 0.4443, 0.6387, 0.002], ["Ti", 0.0942, 0.9346, 0.3252], ["Ga", 0.3103, 0.6955, 0.7367], ["Ga", 0.7743, 0.8074, 0.1618], ["O", 0.2627, 0.0566, 0.7153], ["Ti", 0.1568, 0.113, 0.1288], ["Ga", 0.0941, 0.8375, 0.5695], ["Ga", 0.8969, 0.7658, 0.3944], ["Ga", 0.6427, 0.3096, 0.6968], ["N", 0.2121, 0.6304, 0.8488], ["N", 0.6004, 0.8155, 0.8855], ["N", 0.3708, 0.9905, 0.9067], ["Ti", 0.5131, 0.5436, 0.8967], ["Ga", 0.3189, 0.8947, 0.0347], ["O", 0.9151, 0.2532, 0.9661], ["N", 0.2265, 0.8217, 0.3157], ["Ga", 0.9431, 0.5846, 0.1816], ["N", 0.7823, 0.9313, 0.7373], ["N", 0.3593, 0.9809, 0.5042], ["O", 0.4584, 0.329, 0.2475], ["O", 0.999, 0.8478, 0.7029], ["O", 0.21, 0.3558, 0.317], ["Ga", 0.2717, 0.116, 0.8706], ["Ti", 0.998, 0.9222, 0.0369], ["O", 0.726, 0.3544, 0.3938], ["O", 0.7848, 0.1233, 0.3898], ["O", 0.8252, 0.6339, 0.6336], ["Ti", 0.5066, 0.2965, 0.9366], ["O", 0.5329, 0.1907, 0.4512], ["O", 0.1528, 0.0671, 0.2767], ["Ga", 0.7324, 0.9015, 0.8956], ["Ti", 0.7714, 0.9781, 0.3843], ["Ti", 0.4213, 0.2915, 0.4977], ["O", 0.9654, 0.6375, 0.8515], ["O", 0.0685, 0.32, 0.1241], ["O", 0.3872, 0.2219, 0.8476], ["N", 0.6441, 0.9723, 0.4999], ["N", 0.9639, 0.4898, 0.3198]]}, "structure_after_r2scan": {"lattice_angstrom": [[11.782, 0.017, -0.167], [0.017, 11.688, -0.009], [-0.167, -0.009, 11.884]], "sites_fractional": [["O", 0.648, 0.6277, 0.4363], ["Ti", 0.8808, 0.4755, 0.6602], ["O", 0.4971, 0.1733, 0.0489], ["Ti", 0.2348, 0.068, 0.5507], ["Ti", 0.1716, 0.3418, 0.0146], ["Ga", 0.6753, 0.5904, 0.5854], ["Ga", 0.0044, 0.174, 0.8704], ["O", 0.4573, 0.0678, 0.26], ["N", 0.6332, 0.7412, 0.6269], ["O", 0.7, 0.4492, 0.6443], ["Ga", 0.3982, 0.9751, 0.7449], ["Ga", 0.692, 0.2249, 0.4726], ["Ti", 0.9154, 0.2269, 0.1136], ["Ga", 0.1147, 0.6141, 0.5739], ["O", 0.9889, 0.1302, 0.7218], ["O", 0.418, 0.4422, 0.4579], ["Ga", 0.4737, 0.4698, 0.177], ["O", 0.3574, 0.5678, 0.2427], ["Ga", 0.5435, 0.7607, 0.7489], ["O", 0.9515, 0.2601, 0.2909], ["O", 0.4336, 0.4186, 0.8464], ["Ga", 0.0728, 0.6064, 0.3611], ["Ga", 0.5011, 0.047, 0.5104], ["Ti", 0.4243, 0.1966, 0.1862], ["Ga", 0.797, 0.7924, 0.6472], ["Ga", 0.9251, 0.4902, 0.9252], ["Ga", 0.0745, 0.3635, 0.2785], ["Ti", 0.2375, 0.697, 0.2176], ["O", 0.198, 0.9847, 0.0647], ["O", 0.9136, 0.3787, 0.5414], ["O", 0.0428, 0.5218, 0.673], ["O", 0.5208, 0.4226, 0.034], ["Ga", 0.6822, 0.0392, 0.6521], ["O", 0.8761, 0.4184, 0.7955], ["O", 0.0742, 0.8269, 0.9316], ["N", 0.1547, 0.1978, 0.9344], ["O", 0.4831, 0.3156, 0.6442], ["Ga", 0.3012, 0.479, 0.3642], ["O", 0.2796, 0.2163, 0.1239], ["N", 0.1179, 0.9729, 0.4892], ["N", 0.8302, 0.8937, 0.0365], ["O", 0.7882, 0.8241, 0.4871], ["Ga", 0.5335, 0.9236, 0.2441], ["Ga", 0.7082, 0.5536, 0.0592], ["Ga", 0.3625, 0.3287, 0.7385], ["Ga", 0.2816, 0.6054, 0.9893], ["N", 0.499, 0.8163, 0.3576], ["Ti", 0.0645, 0.7318, 0.8154], ["O", 0.2267, 0.3842, 0.709], ["O", 0.6581, 0.0332, 0.9676], ["N", 0.7144, 0.1936, 0.6253], ["O", 0.0783, 0.4325, 0.9189], ["O", 0.2641, 0.7445, 0.0704], ["O", 0.4548, 0.6233, 0.7636], ["Ga", 0.7453, 0.0286, 0.1035], ["O", 0.2776, 0.456, 0.0374], ["Ga", 0.9315, 0.99, 0.7516], ["Ga", 0.5416, 0.7696, 0.0196], ["Ti", 0.8804, 0.3581, 0.3939], ["O", 0.9231, 0.9219, 0.3563], ["N", 0.1726, 0.736, 0.6607], ["O", 0.7775, 0.1743, 0.1387], ["N", 0.471, 0.8948, 0.0942], ["O", 0.6597, 0.5523, 0.9099], ["O", 0.625, 0.2904, 0.8528], ["Ga", 0.5052, 0.0194, 0.9887], ["O", 0.3996, 0.8238, 0.7095], ["O", 0.0328, 0.879, 0.1777], ["N", 0.0992, 0.6286, 0.2051], ["N", 0.6989, 0.9393, 0.2344], ["O", 0.6291, 0.5152, 0.1972], ["O", 0.9647, 0.0187, 0.905], ["Ga", 0.6079, 0.8089, 0.4795], ["O", 0.6636, 0.7079, 0.1008], ["N", 0.8331, 0.6887, 0.2626], ["N", 0.0242, 0.7132, 0.4713], ["Ga", 0.3546, 0.8664, 0.3941], ["Ga", 0.1485, 0.4853, 0.7895], ["O", 0.1999, 0.5645, 0.4507], ["O", 0.2921, 0.2168, 0.521], ["Ga", 0.699, 0.605, 0.3008], ["O", 0.9979, 0.0924, 0.1049], ["O", 0.52, 0.0403, 0.6776], ["N", 0.8609, 0.5109, 0.0651], ["O", 0.4432, 0.639, 0.9992], ["Ti", 0.093, 0.9375, 0.3233], ["Ga", 0.3079, 0.6991, 0.7389], ["Ga", 0.7758, 0.8066, 0.1612], ["O", 0.2611, 0.0557, 0.7101], ["Ti", 0.1573, 0.1143, 0.1289], ["Ga", 0.0866, 0.8408, 0.5684], ["Ga", 0.8958, 0.7655, 0.3939], ["Ga", 0.6443, 0.3096, 0.7002], ["N", 0.2126, 0.6276, 0.8481], ["N", 0.5967, 0.8169, 0.8832], ["N", 0.3671, 0.9867, 0.9037], ["Ti", 0.5108, 0.5444, 0.8929], ["Ga", 0.3173, 0.8922, 0.0308], ["O", 0.9144, 0.2587, 0.9664], ["N", 0.223, 0.8229, 0.3158], ["Ga", 0.9406, 0.5777, 0.1849], ["N", 0.7772, 0.9338, 0.7407], ["N", 0.3564, 0.9858, 0.4971], ["O", 0.4598, 0.3318, 0.2481], ["O", 0.978, 0.8416, 0.6933], ["O", 0.2185, 0.3574, 0.3208], ["Ga", 0.2675, 0.1144, 0.8666], ["Ti", 0.9968, 0.9233, 0.0349], ["O", 0.7299, 0.358, 0.3933], ["O", 0.7877, 0.1281, 0.3948], ["O", 0.8324, 0.6295, 0.63], ["Ti", 0.5068, 0.2954, 0.9369], ["O", 0.5313, 0.1967, 0.4514], ["O", 0.1542, 0.0705, 0.2767], ["Ga", 0.7289, 0.9037, 0.8956], ["Ti", 0.7721, 0.981, 0.3859], ["Ti", 0.4205, 0.2967, 0.5], ["O", 0.9628, 0.6349, 0.8599], ["O", 0.0725, 0.3167, 0.1271], ["O", 0.3892, 0.215, 0.846], ["N", 0.6434, 0.9751, 0.497], ["N", 0.9678, 0.484, 0.3232]]}, "run_times": ["r²SCAN and HSE06 on the channel in our DFT code, 2 runs (3 to 12 atoms): 8 to 30 s each on 16 vCPUs (AMD EPYC, Intel Xeon).", "melt, quench and vibrations of the glass with PET-MAD, 6 runs (122 atoms): 1,941 to 3,144 s each on 4 vCPUs (AMD EPYC).", "r²SCAN relaxation of the glass in our DFT code, 6 runs (122 atoms): 311 to 630 s each on 16 vCPUs (AMD EPYC, Intel Xeon).", "levels of the glass in our DFT code, once with HSE06 and twice with dielectric-dependent PBE0, 6 runs (122 atoms): 480 to 1,030 s each on 16 vCPUs (AMD EPYC, Intel Xeon).", "melt and quench of the film with PET-MAD, 16 runs (143 atoms): 1,013 to 3,450 s each on 4 vCPUs (AMD EPYC, Intel Xeon).", "relaxation of the sheet on the film with PET-MAD and D3, 16 runs (179 atoms): 455 to 919 s each on 4 vCPUs (AMD EPYC).", "r²SCAN+rVV10 relaxation of the stack in our DFT code, 16 runs (179 atoms): 74 to 144 s each on 16 vCPUs (AMD EPYC, Intel Xeon)."]}